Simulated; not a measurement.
{"formula": "Sc3Ni8Ga", "space_group": "R3m", "property": "orbital make-up of the electronic states", "method": {"name": "r²SCAN, with Löwdin's projections of the states", "program": "our DFT code", "known_error": "In our tests on 61 crystals, our DFT code and VASP agreed within 0.05 eV on a centre and 1 point on a share nine times in ten, but another choice of orbitals often changes a share by 10 to 60% of itself, and typically moves a centre by 0.1 eV, or by 0.3 for an early metal's d and 0.7 for a metal's p."}, "notes": ["Our DFT code projects the states on free atoms' orbitals, made orthogonal by Löwdin's method, and our own script averages over energy, so counts and shares are approximate.", "A shell's centre is the mean energy of the middle 80% of its filled states, over all its element's atoms, and its marks are the means around their 10% and 90% points. Its count includes its share of the bonds, so a formally empty shell has one too.", "Energies are from the Fermi level, and states are counted down to −12 eV, or −17 for Sc 3d, Ga 4s and Ga 4p. A shell may have gaps between its marks, so its centre is a mean and needn't be a level. Weight in a distant band can pull a mark far out, and the centre too.", "Densities of states are of both spins, and are converged to about 5%, except beside narrow peaks and in dips. Those at the Fermi level are averaged over about 0.1 eV, so beside a steep edge they take in its tail.", "The rest of the states lies in shells that aren't named, such as most elements' outer s, or in no orbital, as between the atoms. Most metals' empty p shells aren't projected on, so their neighbours' counts and shares take in part of that weight.", "The d shell of Sc is wide enough to take in part of the neighbours' states, so its weight in the filled states and at the Fermi level can be too high."], "values": {"filled_shells": {"Sc 3d": {"electrons_per_atom": 2.0, "centre_eV": -2.47, "lower_mark_eV": -4.7, "upper_mark_eV": -0.6}, "Ni 3d": {"electrons_per_atom": 8.9, "centre_eV": -2.09, "lower_mark_eV": -3.6, "upper_mark_eV": -0.7}, "Ga 4s": {"electrons_per_atom": 1.3, "centre_eV": -7.13, "lower_mark_eV": -8.9, "upper_mark_eV": -2.1}, "Ga 4p": {"electrons_per_atom": 2.6, "centre_eV": -3.82, "lower_mark_eV": -6.2, "upper_mark_eV": -1.2}}, "states_at_the_fermi_level_per_eV_per_atom": 0.84, "mean_states_per_eV_per_atom_in_ranges_from_the_fermi_level": {"−1.5 to 0 eV": 1.53, "−0.3 to 0 eV": 0.88, "0 to 0.3 eV": 0.73, "0 to 1.5 eV": 0.74}, "shares_at_the_fermi_level_percent": {"Ni 3d": 61, "Sc 3d": 17, "Ga 4p": 6, "Ga 4s": 1, "the rest": 16}, "states_at_the_fermi_level_per_eV_per_atom_of_its_element": {"Sc 3d": 0.56, "Ni 3d": 0.77, "Ga 4s": 0.063, "Ga 4p": 0.6}}, "structure": {"cell": {"a": 4.794, "c": 23.506}, "sites": [["Sc", "3a", 0, 0, 0], ["Sc", "3a", 0, 0, 0.1281], ["Sc", "3a", 0, 0, 0.5114], ["Ni", "3a", 0, 0, 0.3163], ["Ni", "3a", 0, 0, 0.8164], ["Ni", "9b", 0.1671, 0.8329, 0.3997], ["Ni", "9b", 0.1675, 0.8325, 0.9004], ["Ga", "3a", 0, 0, 0.6344]], "relaxed_in": "r²SCAN", "starting_structure": "a calculated one from the Alexandria database"}, "ground_state": {"method": "r²SCAN", "program": "our DFT code", "energy_above_hull_meV_per_atom": 17, "magnetic_order": "none"}, "notes_on_the_results": {"notes": ["Within 1.5 eV of the Fermi level the density of states, per eV and atom and averaged over about 0.1 eV, is highest (2.99) at −1.15 eV. It stays above half of that from −1.43 to −0.68 eV. Within 1.5 eV of the Fermi level it is lowest (0.37) at +0.65 eV."]}, "run_times": {"this_property": ["Our DFT code, r²SCAN single point with density of states (12 atoms, 9×9×9 k-mesh, 16×16×16 k-mesh for the density of states): 82 s on 16 vCPUs (AMD EPYC)."]}}